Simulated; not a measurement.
{"property": "XPS core-level shifts at a defect", "host": "silicon", "formula": "Si", "space_group": "Fd-3m", "defect": "Ge on a site of Si next to a vacancy of Si", "symbol": "Ge_Si–v_Si(0)", "charge": 0, "series": ["Core-level shifts of Ge in silicon", "Core-level shifts of the host's atoms around a guest on a site of Si next to a vacancy of Si in silicon"], "method": "Every value is calculated by DFT, and not measured, in the plane-wave PAW program VASP 6.6.1. The cell has 216 sites, on a lattice from r²SCAN in our DFT code, with one mean-value k-point, a cutoff of 410 eV, a finer grid for the density than usual and the PAW files Ge_d_GW and Si_GW. The start is the lowest state of this charge in an earlier search of many sites, shapes and spins, in r²SCAN and HSE06. Its relaxation is in the meta-GGA r²SCAN, as a closed shell. That state's bonds, charges and core levels are used to choose at most three atoms, within 5.5 Å of the defect. On that structure, r²SCAN, the screened hybrid HSE06 and the GGA PBEsol give each one's binding energy as the difference of two total energies (ΔSCF), without and with a whole core hole. Its electron leaves the cell, the valence electrons relax, and the atoms and the other core electrons are held. The hole has no spin, and there is no spin–orbit coupling. Such an energy holds a constant of the PAW file, so only its shift is given, from a reference in the same supercell. Our own code aligns each cell with the perfect one by its far atoms' core levels, and takes out the potential of a charged defect's images, as Kumagai and Oba's point charges (Phys. Rev. B 89, 195205) in the crystal's calculated static permittivity. The warm-ups start from neutral atoms' density, which in a charged cell draws a harmless warning from VASP's mixer (BRMIX).", "definitions": "A positive shift is to a higher binding energy. It's that between two peaks of one sample, with one Fermi level, in the limit of few defects. A defect that moves the Fermi level also moves all the peaks together, which isn't counted. A charged defect's own potential is counted, with no screening by free carriers or by a nearby defect of the other sign. The initial-state part is from the Kohn–Sham core level in the ground state, and the screening part is the rest, which is negative where the electrons screen the hole better than at the reference. The final state is the one that an SCF with a closed shell reached, and there are no satellites, widths or intensities. Few atoms lie beside a dilute defect, so a shift doesn't show that its peak could be seen. A small v is a vacancy.", "lab_check": "This method missed its lab check, whose mark was a mean miss of 25%. On 36 shifts of a host's atom with one or two known bonds changed, r²SCAN's mean miss was 0.63 eV, or 56% of the measured shifts' mean size (59% in HSE06 and 52% in PBEsol). Of the 34 that were measured at 0.3 eV or more, it gave 33 the right sign and 1 almost no shift, but it gave the smaller shift of Si–H in silicon the wrong sign. All are lines of O, C, Si, Ge or As, so no metal's line was checked, and none was measured at a lone defect in a bulk crystal. They are of the same bond at a surface, at an interface or in a film, where its strain, screening and charge differ. Our shift was too large in 13 of the 14 where our defect was charged (mostly O–H), and too small in 15 of the 22 where it was neutral. On 6 shifts between two forms of a guest, mostly in heavily doped or implanted samples, r²SCAN's mean miss was 2.55 eV (89%), with every sign right. Most of that miss is from two shifts in SiO₂ between forms of opposite charge, which it made about 2.5 times too large.", "known_error": "In our tests in r²SCAN, a cell about twice as large moved 35 shifts at 16 charged defects by a mean 0.02 eV (1.5% of their mean size) and at most 0.08, and 12 shifts at 6 neutral ones by a mean 0.04 eV (6%) and at most 0.15, at a deep defect in silicon. A cutoff of 600 eV with harder PAW files for the light elements moved 20 shifts by a mean 0.01 eV (0.7%). Like atoms' core levels in the perfect cells differ by up to 0.04 eV, and mostly by under 0.01, so a shift of under 0.1 eV means little. Searching 61 defects again, with three times the random moves, found a lower state at 7 of their 183 stable charges (4%).", "notes": ["In the search for starts, another spin was too close to this closed shell to tell which is lower.", "With one k-point, atoms that should be alike beside a deep defect in silicon can differ in their places and shifts, and the most shifted of them is the one given. ", "In our tests on a few gas molecules, the frozen core of this PAW file for Si made Si 2p shifts about 10% larger than all-electron ΔSCF's in PySCF with bonds to F or Cl, and about 20% with bonds to O."], "lines": [{"line": "Ge 2p", "atom": "Ge1", "which": "the defect's own Ge", "neighbours_in_r²SCAN": "3 Si at 2.40 to 2.52 Å", "against": "the line of Ge_Si(0) in the same crystal", "note": "With the hole the far atoms feel only part of the charge that they do of a hole in the perfect crystal (60% in r²SCAN and 59% in PBEsol). So some charge may have fallen towards that hole, or another final state may lie close by, and this shift is less sure.", "shift_eV": {"r²SCAN": -0.29, "HSE06": -0.19, "PBEsol": -0.28}, "agreement_between_methods": "The three methods agree on the sign. They span 0.10 eV, or 39% of their mean size.", "parts_in_r²SCAN_eV": {"initial_state": 0.05, "screening": -0.34}, "alignment_and_images_included_in_r²SCAN_eV": -0.06, "reference_sites_in_r²SCAN": [{"neighbours": "4 Si at 2.39 to 2.40 Å"}]}, {"line": "Si 2p", "atom": "Si7", "which": "the Si whose bonds the defect changes most, or one of several such, which is on or near a site of its own, 2.5 Å from the nearest part of the defect", "neighbours_in_r²SCAN": "3 Si at 2.35 to 2.42 Å and 1 Ge at 2.52 Å", "against": "the line of Si in the perfect crystal", "note": "With the hole the far atoms feel only part of the charge that they do of a hole in the perfect crystal (68% in r²SCAN). So some charge may have fallen towards that hole, or another final state may lie close by, and this shift is less sure.", "shift_eV": {"r²SCAN": 0.07, "HSE06": 0.11, "PBEsol": 0.06}, "agreement_between_methods": "The three methods don't settle the sign, as at least one is within 0.1 eV of zero. They span 0.05 eV.", "parts_in_r²SCAN_eV": {"initial_state": 0.23, "screening": -0.16}, "alignment_and_images_included_in_r²SCAN_eV": -0.07, "reference_sites_in_r²SCAN": [{"neighbours": "4 Si at 2.36 Å"}]}, {"line": "Si 2p", "atom": "Si2", "which": "of the Si at and around the defect, the one with the largest initial-state shift, which is on or near a site of its own, 2.1 Å from the nearest part of the defect", "neighbours_in_r²SCAN": "4 Si at 2.36 to 3.02 Å", "against": "the line of Si in the perfect crystal", "note": "With the hole the lowest empty level lies only 0.14 eV in r²SCAN and 0.09 eV in PBEsol above the highest filled one, at this k-point, and the far atoms feel only part of the charge that they do of a hole in the perfect crystal (71% in r²SCAN and 64% in PBEsol). So some charge may have fallen towards that hole, or another final state may lie close by, and this shift is less sure.", "shift_eV": {"r²SCAN": 0.06, "HSE06": 0.14, "PBEsol": 0.08}, "agreement_between_methods": "The three methods don't settle the sign, as at least one is within 0.1 eV of zero. They span 0.08 eV.", "parts_in_r²SCAN_eV": {"initial_state": 0.53, "screening": -0.47}, "alignment_and_images_included_in_r²SCAN_eV": -0.07, "reference_sites_in_r²SCAN": [{"neighbours": "4 Si at 2.36 Å"}]}], "structure_in_r²SCAN": {"shape": "One Ge lies 0.39 Å from a 4-fold site of Si, with 3 Si at 2.40 to 2.52 Å. A 4-fold site of Si is empty, 2.08 Å from the Ge.", "largest_force_eV_per_Å": 0.02, "triplet_above_the_closed_shell_at_this_structure_and_k_point_eV": 0.52, "nearest_and_most_shifted_atoms": {"columns": "atom, x, y and z (Å from the defect's middle), and initial-state shift (eV; Ge 2p and Si 2p) from its own site in the perfect crystal, or for one of the defect's own atoms from its reference", "rows": ["Ge1 -0.700 -0.548 -0.536 +0.05", "Si2 2.120 -0.516 1.602 +0.53", "Si3 2.135 1.621 -0.533 +0.35", "Si4 -0.727 1.676 1.681 +0.38", "Si5 -2.082 -2.166 0.568 -0.09", "Si6 -2.073 0.577 -2.164 -0.05", "Si7 0.684 -2.028 -2.039 +0.23", "Si8 0.743 3.079 -1.995 +0.24", "Si9 0.741 -1.985 3.067 +0.22", "Si10 0.665 3.111 3.099 +0.21", "Si11 -3.456 -0.841 1.926 -0.13", "Si12 -3.456 1.936 -0.849 -0.13", "Si13 -0.654 -3.486 1.885 -0.06", "Si14 -0.649 1.892 -3.491 -0.05", "Si15 3.454 0.579 3.210 -0.05", "Si16 3.454 -2.126 0.505 -0.05", "Si17 4.861 -0.836 -0.855 -0.14"]}, "references": {"Ge_Si(0)": "One Ge lies on a 4-fold site of Si, with 4 Si at 2.39 to 2.40 Å."}, "primitive_cell_Å": ["0.0000 2.7221 -2.7221", "-2.7221 -2.7221 0.0000", "0.0000 2.7221 2.7221"], "supercell_matrix": [[-3, -6, -3], [-3, 0, 3], [-3, 0, -3]], "nearest_image_Å": 16.3}, "run_times": ["r²SCAN relaxation in VASP, with core levels and a triplet's single point, 2 runs (215 to 216 atoms): 1,030 to 2,413 s each on 16 vCPUs (AMD EPYC).", "r²SCAN relaxation of the perfect cell in VASP, with core levels (216 atoms): 643 s on 16 vCPUs (AMD EPYC).", "r²SCAN single point in VASP, and its Bader charges in critic2 (216 atoms): 1,472 s on 16 vCPUs (AMD EPYC).", "r²SCAN single points without a core hole and with each, in VASP, from a semilocal warm-up, 3 runs (215 to 216 atoms): 648 to 1,199 s each on 16 vCPUs (AMD EPYC, Intel Xeon).", "HSE06 single point without a core hole, in VASP, from a semilocal warm-up, 3 runs (215 to 216 atoms): 1,165 to 1,765 s each on 16 vCPUs (AMD EPYC, Intel Xeon).", "HSE06 single point with a core hole, in VASP, from a semilocal warm-up, 5 runs (215 to 216 atoms): 1,054 to 2,070 s each on 16 vCPUs (AMD EPYC, Intel Xeon).", "PBEsol single points without a core hole and with each, in VASP, from a semilocal warm-up, 3 runs (215 to 216 atoms): 422 to 864 s each on 16 vCPUs (AMD EPYC).", "PBEsol single point without a core hole, in VASP, from a semilocal warm-up (216 atoms): 143 s on 16 vCPUs (Intel Xeon)."]}